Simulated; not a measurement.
{"formula": "Cs2Ge3I8", "space_group": "C2/m", "property": "orbital make-up of the electronic states", "method": {"name": "r²SCAN+rVV10, with Löwdin's projections of the states", "program": "our DFT code", "known_error": "In our tests on 61 crystals, our DFT code and VASP agreed within 0.05 eV on a centre and 1 point on a share nine times in ten, but another choice of orbitals often changes a share by 10 to 60% of itself, and typically moves a centre by 0.1 eV, or by 0.3 for an early metal's d and 0.7 for a metal's p."}, "notes": ["Our DFT code projects the states on free atoms' orbitals, made orthogonal by Löwdin's method, and our own script averages over energy, so counts and shares are approximate.", "A shell's centre is the mean energy of the middle 80% of its filled states, over all its element's atoms, and its marks are the means around their 10% and 90% points. Its count includes its share of the bonds, so a formally empty shell has one too.", "Energies are from the valence-band top, and states are counted down to −17 eV. A shell may have gaps between its marks, so its centre is a mean and needn't be a level. Weight in a distant band can pull a mark far out, and the centre too.", "The shares of the highest filled and the lowest empty state are means over any states that are degenerate with them. Those within 0.3 eV can differ, since a flatter band nearby can outweigh that state.", "The rest of the states lies in shells that aren't named, such as most elements' outer s, or in no orbital, as between the atoms. Most metals' empty p shells aren't projected on, so their neighbours' counts and shares take in part of that weight.", "The empty d shell of Cs isn't projected on, so the other atoms' shares take in part of that weight.", "These states are calculated without spin–orbit coupling, which would split Cs 5p and I 5p.", "The remaining notes are on the crystal's structure and ground state.", "The gap of a halide in r²SCAN+rVV10 is typically 25 to 35% too narrow, by our tests.", "With spin–orbit coupling a gap in r²SCAN+rVV10 is usually too narrow, so it needn't be nearer the real one than the gap without."], "values": {"filled_shells": {"Cs 5p": {"electrons_per_atom": 6.0, "centre_eV": -7.9, "lower_mark_eV": -8.0, "upper_mark_eV": -7.8}, "Ge 4s": {"electrons_per_atom": 2.0, "centre_eV": -6.28, "lower_mark_eV": -9.3, "upper_mark_eV": -0.2}, "Ge 4p": {"electrons_per_atom": 1.8, "centre_eV": null, "lower_mark_eV": null, "upper_mark_eV": -1.9}, "I 5p": {"electrons_per_atom": 5.3, "centre_eV": -1.61, "lower_mark_eV": -3.5, "upper_mark_eV": -0.5}}, "shares_within_0.3_eV_of_the_valence_band_top_percent": {"I 5p": 79, "Ge 4s": 19, "the rest": 2}, "shares_within_0.3_eV_of_the_conduction_band_bottom_percent": {"Ge 4p": 67, "I 5p": 16, "the rest": 17}, "shares_of_the_highest_filled_state_percent": {"I 5p": 78, "Ge 4s": 20, "the rest": 2}, "shares_of_the_lowest_empty_state_percent": {"Ge 4p": 68, "I 5p": 11, "the rest": 21}}, "structure": {"cell": {"a": 18.333, "b": 8.638, "c": 7.655, "beta": 105.82}, "sites": [["Cs", "4i", 0.2538, 0, 0.8234], ["Ge", "2a", 0, 0, 0], ["Ge", "4h", 0, 0.2575, 0.5], ["I", "4i", 0.1004, 0, 0.3829], ["I", "4i", 0.4006, 0, 0.5655], ["I", "8j", 0.0926, 0.2471, 0.889]], "relaxed_in": "r²SCAN+rVV10", "starting_structure": "a calculated one from the Alexandria database"}, "ground_state": {"method": "r²SCAN+rVV10", "program": "our DFT code", "energy_above_hull_meV_per_atom": 68, "magnetic_order": "none"}, "notes_on_the_results": {"notes": ["Part of Ge 4p lies far down, among the s bands, which pull its lower mark down to −10.8 eV, and can pull its centre too, which comes out at −3.47 eV, so neither is given as a value.", "The highest energy at which Cs 5p holds most of the states is −7.77 eV, with no empty range between that and the next filled states."]}, "run_times": {"this_property": ["Our DFT code, r²SCAN+rVV10 single point with density of states (13 atoms, 4×4×4 k-mesh, 392-point k-mesh for the density of states): 80 s on 16 vCPUs (Intel Xeon)."]}}